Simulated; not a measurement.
{"property": "energy of a planar fault", "host": "AlN", "host_structure": "wurtzite", "fault": "I1 stacking fault on (0 0 0 1)", "condition": "−2% of biaxial strain", "series": ["The I1 stacking fault on (0 0 0 1) in wurtzite AlN, by biaxial strain"], "definition": "The energy is the excess over the perfect crystal, for each unit of the fault's area. The strain lies in the fault's plane, and the crystal is free along the normal.", "method": "r²SCAN, with plane waves and PAW, in a periodic cell of 38 atoms with no vacuum, and one fault in its 48 Å. The stacking defines the structure, so none was searched for. The atoms and the cell relaxed along the normal, keeping the threefold symmetry. The plane waves faded out smoothly about a cutoff of 510 eV, with Gaussian smearing of 0.01 eV, and energies are taken to zero width. It was relaxed on 9×9×1 k-points, and its energy is on 15×15×1. The DFT code's search for lower electronic states ran on each final structure, and included magnetic ones. HSE06, PBEsol and LDA repeated it as single points on r²SCAN's structures, at 480, 480 and 480 eV. The structures were scaled by 1.002 for PBEsol and 0.994 for LDA, which brings the pure host to that functional's own volume. HSE06 took the coarser mesh, and its energies add r²SCAN's change from that to the finer one. TASK gave band edges alone. There is no spin–orbit coupling, and no vibration or temperature. Neighbours are listed out to 2.30 Å, or to 1.22 times the nearest one's distance if that is more.", "known_errors": "Against measured intrinsic, I2 and single Shockley faults in 20 semiconductors, the median error was 10% (6 mJ/m²) in r²SCAN, 11% in HSE06, 18% in PBEsol and 29% in LDA. r²SCAN missed by a factor of 1.7 to 4.6 in ZnO, where it was low, and in GaN, InN, BeO, ZnS and ZnSe, where it was high. Other stackings' energies weren't checked. Cells half as long again moved 14 faults' energies by 1.2 mJ/m² (0.5%) on average, and at most by 9 (2.5%). The effect of strain or of carriers hasn't been checked against measurements.", "fault_energy_mJ_per_m2": {"r2SCAN": 77.9, "HSE06": 86.1, "PBEsol": 68.9, "LDA": 70.4}, "agreement": "The methods agree on the sign. They span 17.2, or 23% of their mean size.", "band_edges": {"about": "These are one-electron levels of the repeated cell, with no exciton. Each shift is from the perfect crystal's edge, aligned by the atoms' potentials midway between faults, and a narrowing over the gap means that the bands overlap. r²SCAN looked for the edges at the crystal's valleys and along lines of the plane's zone, and the other functionals took its best k-points, which are in the cell's first two reciprocal vectors. A share is a level's within 5 Å of a fault's middle, where 21% of the atoms lie. A level that the fault binds weakly or repels depends on the faults' spacing, and on the field that their steps of potential leave between them. A shift away from the gap comes from the repetition, and a lone fault has none. Against 12 measured falls of an exciton's energy at stacking faults, HSE06's narrowing had a median error of 23% (0.03 eV). It was within 15% for six of seven faults in 4H-SiC and 78% too large for the (4,1) fault, and 31 to 52% too small in GaN, ZnO and GaAs. Other boundaries' levels weren't checked. Cells half as long again moved five narrowings by 0.02 eV (14%) on average, and more than doubled 3C-SiC's, which is polar.", "HSE06": {"perfect_gap_eV": 5.986, "narrowing_eV": 0.311, "last_filled_level": {"shift_eV": 0.059, "share_near_a_fault": 0.36, "k_in_the_plane": [0.0, 0.0]}, "first_empty_level": {"shift_eV": -0.252, "share_near_a_fault": 0.94, "k_in_the_plane": [0.5, 0.0]}}, "r2SCAN": {"perfect_gap_eV": 5.276, "narrowing_eV": 0.251, "last_filled_level": {"shift_eV": 0.061, "share_near_a_fault": 0.37, "k_in_the_plane": [0.0, 0.0]}, "first_empty_level": {"shift_eV": -0.19, "share_near_a_fault": 0.94, "k_in_the_plane": [0.5, 0.0]}}, "TASK": {"perfect_gap_eV": 6.275, "narrowing_eV": 0.433, "last_filled_level": {"shift_eV": 0.071, "share_near_a_fault": 0.38, "k_in_the_plane": [0.0, 0.0]}, "first_empty_level": {"shift_eV": -0.362, "share_near_a_fault": 0.95, "k_in_the_plane": [0.5, 0.0]}}, "agreement_on_the_narrowing": "The methods agree on the sign. They span 0.182, or 55% of their mean size."}, "rise_in_an_electron's_potential_energy_across_the_fault_towards_the_cation_face_eV": {"r2SCAN": -0.23, "HSE06": -0.229, "PBEsol": -0.22, "LDA": -0.224}, "at_the_fault_r2SCAN": {"energy_for_each_cell_of_the_plane_meV": 39.1, "area_of_that_cell_ang2": 8.03, "on_the_coarser_mesh_mJ_per_m2": 77.9, "expansion_along_the_normal_ang": 0.023, "layers_by_cubic_or_hexagonal_stacking": "hhhhhhhhhchhhhhhhhh", "nearest_inequivalent_atoms": [{"element": "N", "height_ang": -4.09, "stacking": "hexagonal", "neighbours_ang": "3 Al at 1.865, 1 Al at 1.892", "bader_charge_e": -2.5}, {"element": "Al", "height_ang": -3.47, "stacking": "hexagonal", "neighbours_ang": "3 N at 1.865, 1 N at 1.893", "bader_charge_e": 2.5}, {"element": "N", "height_ang": -1.58, "stacking": "hexagonal", "neighbours_ang": "3 Al at 1.865, 1 Al at 1.893", "bader_charge_e": -2.5}, {"element": "Al", "height_ang": -0.96, "stacking": "cubic", "neighbours_ang": "3 N at 1.865, 1 N at 1.902", "bader_charge_e": 2.5}, {"element": "N", "height_ang": 0.95, "stacking": "cubic", "neighbours_ang": "3 Al at 1.868, 1 Al at 1.902", "bader_charge_e": -2.5}, {"element": "Al", "height_ang": 1.58, "stacking": "hexagonal", "neighbours_ang": "3 N at 1.868, 1 N at 1.892", "bader_charge_e": 2.5}, {"element": "N", "height_ang": 3.47, "stacking": "hexagonal", "neighbours_ang": "3 Al at 1.865, 1 Al at 1.892", "bader_charge_e": -2.5}, {"element": "Al", "height_ang": 4.09, "stacking": "hexagonal", "neighbours_ang": "3 N at 1.865, 1 N at 1.892", "bader_charge_e": 2.5}]}, "perfect_crystal_r2SCAN": {"space_group": "P6_3mc (186)", "unstrained_cell_to_which_the_indices_refer": {"a_ang": 3.107, "b_ang": 3.107, "c_ang": 4.979, "alpha": 90.0, "beta": 90.0, "gamma": 120.0}, "bulk_modulus_at_fixed_shape_and_sites_GPa": 211, "unstrained_gap_eV": 4.91, "stress_xx_yy_zz_GPa_tension_positive": [-10.6, -10.6, 0.0], "atoms": [{"element": "N", "neighbours_ang": "3 Al at 1.865, 1 Al at 1.893", "bader_charge_e": -2.5}, {"element": "Al", "neighbours_ang": "3 N at 1.865, 1 N at 1.893", "bader_charge_e": 2.5}]}, "structure_r2SCAN": {"space_group": "R3m (160)", "cell_ang": [[3.045, 0.0, 0.0], [1.522, 2.637, 0.0], [-1.522, 0.879, 47.818]], "atoms_ang": ["Al 0.000 0.000 -0.011", "N 1.522 2.637 1.882", "Al 1.522 0.879 2.505", "N 1.522 0.879 4.397", "Al 1.522 2.637 5.021", "N 1.522 2.637 6.913", "Al 1.522 0.879 7.537", "N 1.522 0.879 9.429", "Al 1.522 2.637 10.052", "N 1.522 2.637 11.945", "Al 1.522 0.879 12.568", "N 1.522 0.879 14.461", "Al 1.522 2.637 15.084", "N 1.522 2.637 16.977", "Al 1.522 0.879 17.600", "N 1.522 0.879 19.492", "Al 1.522 2.637 20.116", "N 1.522 2.637 22.008", "Al 1.522 0.879 22.631", "N 1.522 0.879 24.533", "Al 0.000 1.758 25.165", "N 0.000 1.758 27.057", "Al 1.522 0.879 27.681", "N 1.522 0.879 29.573", "Al 0.000 1.758 30.196", "N 0.000 1.758 32.089", "Al 1.522 0.879 32.712", "N 1.522 0.879 34.605", "Al 0.000 1.758 35.228", "N 0.000 1.758 37.120", "Al 1.522 0.879 37.744", "N 1.522 0.879 39.636", "Al 0.000 1.758 40.260", "N 0.000 1.758 42.152", "Al 1.522 0.879 42.776", "N 1.522 0.879 44.668", "Al 0.000 1.758 45.291", "N 0.000 1.758 47.184"]}, "run_times": ["r²SCAN relaxation of the perfect crystal, in the DFT code (4 atoms): 10 s on 8 vCPUs (AMD EPYC).", "r²SCAN relaxation of a fault, with single points of it and of the perfect crystal, in the DFT code (38 atoms): 185 s on 16 vCPUs (Intel Xeon).", "HSE06 single points on r²SCAN's structures, in the DFT code (38 atoms): 799 s on 16 vCPUs (Intel Xeon).", "PBEsol search for the perfect crystal's volume, in the DFT code (4 atoms): 4 s on 8 vCPUs (AMD EPYC).", "PBEsol single points on r²SCAN's structures, in the DFT code (38 atoms): 107 s on 16 vCPUs (Intel Xeon 6975P-C).", "LDA search for the perfect crystal's volume, in the DFT code (4 atoms): 4 s on 8 vCPUs (AMD EPYC).", "LDA single points on r²SCAN's structures, in the DFT code (38 atoms): 73 s on 16 vCPUs (Intel Xeon 6975P-C).", "TASK single points on r²SCAN's structures, in the DFT code (38 atoms): 126 s on 16 vCPUs (Intel Xeon)."]}